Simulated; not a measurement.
{"formula": "Hf4NiAuP2", "space_group": "Pm", "property": "electric field gradients and quadrupole couplings", "method": {"name": "r²SCAN", "program": "our DFT code", "known_error": "These runs use's own PAW data, which differ from the ground state's."}, "notes": ["The gradients are for atoms at rest. Vzz is the tensor's principal value of largest size. A coupling is the size of eQVzz/h, for the isotope's tabulated quadrupole moment Q (Stone, IAEA, INDC(NDS)-0833, 2021). A site's number counts its element's sites in the structure's order.", "Spin–orbit coupling is left out, which can move the gradients at and beside Hf and Au. In our tests it moved some heavy elements' by next to nothing, and Bi's in Bi₂Se₃ by over half."], "caution": "Some of these results are doubtful; see the notes after them.", "structure": {"cell": {"a": 5.279, "b": 3.617, "c": 7.666, "beta": 109.83}, "sites": [["Hf", "1a", 0, 0, 0], ["Hf", "1a", 0.4864, 0, 0.455], ["Hf", "1b", 0.0526, 0.5, 0.6137], ["Hf", "1b", 0.5538, 0.5, 0.1322], ["Ni", "1a", 0.9224, 0, 0.3451], ["Au", "1b", 0.6408, 0.5, 0.7567], ["P", "1a", 0.3779, 0, 0.8569], ["P", "1b", 0.129, 0.5, 0.2649]], "relaxed_in": "r²SCAN", "starting_structure": "a calculated one from the Open Quantum Materials Database"}, "values": {"sites": {"Hf1": {"Vzz_1e21_V_per_m2": 6.53, "asymmetry": 0.45, "isotope": "177Hf", "quadrupole_coupling_size_MHz": 532, "highest_NQR_line_MHz": 112}, "Hf2": {"Vzz_1e21_V_per_m2": 9.49, "asymmetry": 0.72, "isotope": "177Hf", "quadrupole_coupling_size_MHz": 773, "highest_NQR_line_MHz": 157}, "Hf3": {"Vzz_1e21_V_per_m2": 4.21, "asymmetry": 0.46, "isotope": "177Hf", "quadrupole_coupling_size_MHz": 343, "highest_NQR_line_MHz": 71.9}, "Hf4": {"Vzz_1e21_V_per_m2": -8.09, "asymmetry": 0.75, "isotope": "177Hf", "quadrupole_coupling_size_MHz": 659, "highest_NQR_line_MHz": 133}, "Ni": {"Vzz_1e21_V_per_m2": -3.33, "asymmetry": 0.05, "isotope": "61Ni", "quadrupole_coupling_size_MHz": 13.1, "highest_NQR_line_MHz": 6.53}, "Au": {"Vzz_1e21_V_per_m2": 28.1, "asymmetry": 0.96, "Vzz_axis": "along b", "isotope": "197Au", "quadrupole_coupling_size_MHz": 372, "highest_NQR_line_MHz": 213}, "P1": {"Vzz_1e21_V_per_m2": 2.47, "asymmetry": 0.52}, "P2": {"Vzz_1e21_V_per_m2": 2.09, "asymmetry": 0.16}}}, "ground_state": {"method": "r²SCAN", "program": "our DFT code", "energy_above_hull_meV_per_atom": 87, "magnetic_order": "none"}, "notes_on_the_results": {"notes": ["By Löwdin's projections in our DFT code, Au's d orbitals hold 9.42 electrons, and dxy + dx²−y² − (dxz + dyz)/2 − dz² is −0.04, with z along the axis of Vzz. These counts move charge from anions to cations, so they compare only between sites with like neighbours, and to about 0.03 electron. A positive imbalance makes Vzz more positive, but uneven p orbitals, which aren't counted, often outweigh it.", "The gradient at Au is less sure than the known error says. Those of linear gold(I) were 11 to 38% too small, and those of square-planar gold(III) up to 1.9 mm/s off, most of all where the measured one is near zero.", "The gradient at Ni is less sure than the known error says. In our repeats of gradients over 0.3 × 10²¹ V/m² that passed our other checks, our DFT code's and VASP's sizes differed by over a quarter at 17 of 48 sites of Ni, against 4% of the sites of most other elements.", "At Hf1, Hf2, Hf3, Hf4, Ni, P1 and P2, a coarser mesh of k-points may change the gradient by up to a quarter, or by 0.04 × 10²¹ V/m² where it is small.", "Where the asymmetry is near 1, Vzz's sign and axis say little."]}, "run_times": {"this_property": ["Our DFT code, r²SCAN single point with electric field gradients (8 atoms, 2,992 k-points): 3.0 min on 16 vCPUs (Intel Xeon).", "Our DFT code, r²SCAN single point with electric field gradients on a coarser k-mesh as a check (8 atoms, 1,350 k-points): 3.1 min on 4 vCPUs (Intel Xeon).", "Our DFT code, r²SCAN single point (8 atoms, 630 k-points): 60 s on 16 vCPUs (Intel Xeon).", "Together these used 77 vCPU-minutes."]}}